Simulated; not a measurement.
{"formula": "Ag2IF·H2O", "space_group": "P2_1", "property": "Seebeck coefficient against doping and temperature", "of": {"carriers": "electrons"}, "method": {"name": "Boltzmann equation at a constant relaxation time, on HSE06's bands with spin–orbit coupling, as our own script fitted them to its levels and r²SCAN's", "program": "The DFT code and BoltzTraP2 26.3.1", "known_error": "In our only tests with gaps over 1 eV in r²SCAN, on three oxides and TiCoSb, whose gaps reach 2.2 eV, it fell short of all 14 measured coefficients, typically by a third."}, "notes": ["BoltzTraP2 interpolated the bands from 267 k-points that symmetry leaves distinct, and misses further points near the edges by about 1 meV.", "Each mass is that of one parabolic band with as many electrons and the same conductivity or Seebeck coefficient.", "The values without an axis are for grains of all orientations side by side. In so low a symmetry the axes are the conductivity's principal ones, which are found anew at each doping and temperature.", "While one sign of carrier conducts, the coefficient depends on how the relaxation time changes with energy, and not on its length. The second set of values has scattering in proportion to the density of states, which in doped crystals missed measurements by more, nearly always falling short, and sometimes had the wrong sign.", "The highest power factor is sought among the dopings of 10¹⁷ to 10²¹ per cm³ that give the coefficient the carriers' own sign, and leave the Fermi level within 0.5 eV of the gap.", "Doping only moves the Fermi level in the static crystal's bands, which is crude at 10²¹ per cm³. Phonon drag and polarons are left out, and whether the crystal can be so doped or so heated isn't calculated.", "The remaining notes are on the crystal's structure and ground state.", "r²SCAN+rVV10 puts Cu's and Ag's filled d levels too high, so such a compound's gap is typically 1 to 2 eV too narrow, and can close."], "caution": "Some of these results are doubtful; see the notes after them.", "structure": {"cell": {"a": 4.644, "b": 7.849, "c": 6.063, "beta": 97.61}, "sites": [["Ag", "2a", 0.0061, 0, 0.2868], ["Ag", "2a", 0.1017, 0.6342, 0.3007], ["O", "2a", 0.2345, 0.9861, 0.9726], ["H", "2a", 0.2818, 0.8639, 0.9545], ["H", "2a", 0.4196, 1.0525, 0.9953], ["I", "2a", 0.3369, 0.2991, 0.4769], ["F", "2a", 0.3086, 0.6642, -0.0289]], "relaxed_in": "r²SCAN+rVV10", "starting_structure": "a calculated one from the Materials Project"}, "values": {"net_doping_per_cm3": [1e+18, 1e+19, 1e+20, 1e+21], "seebeck_coefficient_microvolt_per_K": {"300 K": [-333, -152, -42, null], "600 K": [-424, -232, -82, null], "900 K": [-479, -285, -117, null]}, "seebeck_coefficient_with_scattering_by_density_of_states_microvolt_per_K": {"300 K": [-284, -112, -22, null], "600 K": [-373, -184, -46, null], "900 K": [-424, -231, -71, null]}, "seebeck_coefficient_by_axis_microvolt_per_K": {"best conducting": {"300 K": [-332, -150, -44, null], "600 K": [-422, -231, -85, null], "900 K": [-478, -288, -121, null]}, "second": {"300 K": [-335, -153, -42, null], "600 K": [-427, -235, -81, null], "900 K": [-483, -283, -116, null]}, "third": {"300 K": [-333, -151, -41, null], "600 K": [-423, -231, -79, null], "900 K": [-476, -281, -112, null]}}, "conductivity_over_relaxation_time_1e18_per_ohm_m_s": {"300 K": [0.1, 1.0, 8.9, null], "600 K": [0.098, 0.97, 8.7, null], "900 K": [0.093, 0.92, 8.5, null]}, "conductivity_over_relaxation_time_by_axis_1e18_per_ohm_m_s": {"best conducting": {"300 K": [0.13, 1.3, 11, null], "600 K": [0.12, 1.2, 11, null], "900 K": [0.12, 1.1, 11, null]}, "second": {"300 K": [0.12, 1.2, 11, null], "600 K": [0.12, 1.2, 11, null], "900 K": [0.12, 1.1, 10, null]}, "third": {"300 K": [0.054, 0.53, 4.6, null], "600 K": [0.052, 0.51, 4.5, null], "900 K": [0.049, 0.48, 4.3, null]}}, "fermi_level_above_the_conduction_band_bottom_eV": {"300 K": [-0.03, 0.05, 0.25, null], "600 K": [-0.12, 0.01, 0.24, null], "900 K": [-0.24, -0.05, 0.22, null]}, "conductivity_mass_in_electron_masses": {"300 K": [0.28, 0.28, 0.32, null], "600 K": [0.29, 0.29, 0.32, null], "900 K": [0.3, 0.31, 0.33, null]}, "seebeck_mass_in_electron_masses": {"300 K": [0.29, 0.29, 0.31, null], "600 K": [0.29, 0.29, 0.31, null], "900 K": [0.3, 0.3, 0.31, null]}, "highest_power_factor_over_relaxation_time_1e10_W_per_m_K2_s": {"300 K": 2.3, "600 K": 6.5, "900 K": 12}, "doping_at_that_power_factor_per_cm3": {"300 K": 1e+19, "600 K": 4e+19, "900 K": 8e+19}, "seebeck_coefficient_at_that_power_factor_microvolt_per_K": {"300 K": -134, "600 K": -132, "900 K": -134}, "gap_of_these_bands_eV": 2.12}, "ground_state": {"method": "r²SCAN+rVV10", "program": "dft", "energy_above_hull_meV_per_atom": 0, "magnetic_order": "none"}, "notes_on_the_results": {"notes": ["The bands are r²SCAN's, corrected by a fit to HSE06's own levels at 39 k-points. Near the edges the fit misses a point that is left out of it by about 3 meV, on average.", "The bands have a gap of 2.12 eV, against a gap of 1.45 eV in r²SCAN with spin–orbit coupling.", "Within 0.3 eV of their bottom, the conduction bands have minima at Γ (one valley).", "A null Seebeck coefficient at one doping is where the Fermi level would lie over 0.5 eV beyond the gap, which wasn't calculated.", "The remaining notes are on the crystal's structure and ground state.", "The crystal's relaxation moved far from the starting structure.", "The crystal's strongest bonds, judged by their lengths, formed layers before its relaxation, and now form a three-dimensional network."]}, "run_times": {"this_property": ["r²SCAN single point, 2 runs (14 atoms): 10 s (40 k-points) and 25 s (168 k-points) on 4 vCPUs (AMD EPYC).", "r²SCAN single point with band energies (14 atoms, 40 k-points, bands at 100 k-points): 14 s on 16 vCPUs (AMD EPYC).", "r²SCAN single point with band energies (14 atoms, 40 k-points, bands at 5 k-points): 19 s on 4 vCPUs (AMD EPYC).", "r²SCAN+SOC single point with band energies, 6 runs (14 atoms, 40 k-points): from 15 s (bands at 9 k-points) to 54 s (bands at 107 k-points) on 16 vCPUs (AMD EPYC), summing to 3.0 min.", "Gaussian-process model of a hybrid's correction to the bands, 3 runs: 1 to 2 s each on 4 vCPUs (AMD EPYC), summing to 5 s.", "HSE06+SOC single point with band energies, 2 runs (14 atoms, 20 k-points, light settings): 2.6 min (bands at 12 k-points) and 3.2 min (bands at 18 k-points) on 16 vCPUs (AMD EPYC).", "BoltzTraP2, band interpolation and Boltzmann transport (14 atoms, 10 bands, 267 irreducible k-points): 6 s on 4 vCPUs (AMD EPYC).", "BoltzTraP2, band interpolation and search for valleys (14 atoms, 10 bands, 267 irreducible k-points): 3 s on 4 vCPUs (AMD EPYC).", "Together these used 2.5 vCPU-hours."]}}